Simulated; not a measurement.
{"step": "SiClI3* → SiClI2* + I*", "face": "Mo₅Si₃(110)", "about": "Part of a network of reactions for the thermal atomic layer deposition of Mo5Si3 on itself. The slab was cut from the crystal at rev-vdW-DF2's lattice (a = 9.661, c = 4.905 Å), and is 6.8 Å thick, with its lowest 39% of atoms held and Si outermost. In rev-vdW-DF2 it had the lowest surface energy of 18 endings of 3 low-index faces that aren't polar, each in its smallest cell, at chemical potentials midway between those of the film's equilibria with its two neighbouring solids. In rev-vdW-DF2's tests of this slab with Cl, CO and an adatom, a finer k-mesh than the energies' moved an energy of adsorption by up to 0.01 eV (0.7%), a wider cell (where the site was the same) by 0.010 eV (0.5%), and more held layers by 0.11 eV (5.8%), where the percentages are of those energies' mean size.", "method": "Plane-wave PAW DFT in our DFT code. rev-vdW-DF2 made the structures and vibrations, from starts that learned potentials proposed, and r²SCAN+rVV10, optB88-vdW and RPBE are single points on those structures. optB88-vdW is close kin to rev-vdW-DF2, so their agreement shows little, and RPBE has no dispersion, so it binds large fragments too weakly. A star marks what is adsorbed. Each fragment is alone in its cell on a clean face, where a film that grows is crowded and rough. Energies are electronic, with no zero-point energy unless they say so. The slab is Mo30Si24, with its lowest 21 atoms held, in a cell of 1.01 nm² by 25 Å, with a dipole correction. Its k-mesh is 2×2 shifted for structures and 3×3 for energies, which are extrapolated from a Gaussian smearing of 0.2 eV. Each energy had a search for lower electronic states. rev-vdW-DF2's also tested for a magnet, and the other methods have spin only where it found one. Wavenumbers are with the slab held still, so by the reduced mass the stretch of a bond to one of its atoms is too low, by up to about half where that atom is much the lighter. Reactants and products are each at their lowest found, and apart, from runs that aren't among those timed here. For a metal complex that any cycle doses, a whole silane, H2, O2, O3 and N2O, that is only among the forms in which it lands from the gas. Free molecules and solids were relaxed in rev-vdW-DF2 too, in cells and meshes of their own, and each method has one cutoff for them and the slab. Atoms count as bonded within 1.22 times the sum of their covalent radii plus 0.1 Å, and hollows of different stacking aren't told apart.", "search": "The learned potential PET-MAD began 18 scans and 40 guesses with the bonds half made, and refined the lowest, which it also tried at 24 other places. Another learned potential climbed from 32 copies of the lowest tops. DFT tried 3 of the lowest paths, and a lower one may exist. Moves between sites and conformers are taken to be faster than the step. One calculator jumped between all these structures, which is the likely cause of any warning on its trajectory's energy.", "known_errors": ["Against 15 barriers of small molecules on Ru, Rh, Ir and NiAl, derived from measurements (three are those of functionals that match molecular beams, one of them RPBE), the mean absolute error was 0.41 eV (46% of the mean size) in rev-vdW-DF2, 0.50 (55%) in r²SCAN+rVV10, 0.35 (39%) in optB88-vdW and 0.16 (18%) in RPBE. On average rev-vdW-DF2 put the 7 from the gas 0.56 eV (77%) too low, the 5 splittings on the surface 0.29 eV (31%) too low and the 3 recombinations 0.28 eV (22%) too high. In rev-vdW-DF2, 29 differences between them of over 0.2 eV (0.87 on average) were 58% off, and 86% had the right sign. So rev-vdW-DF2 missed our pass mark (0.2 eV and 25%, with differences under 50% off and 85% right in sign). RPBE met it. Trends between faces are barely tested. No measured case had a halogen, a precursor or a large ligand, or was on Mo or a silicide.", "A random 162 steps were searched again on PET-MAD alone, about three times as hard and from another seed. In rev-vdW-DF2 its top was over 0.1 eV lower (about 14% of a typical barrier) in 24, and that much higher in 11. Only 10 of the lower ones were converged saddles that lead to the products, and those were at most 0.5 eV lower.", "As a test of the program alone, VASP made r²SCAN+rVV10 single points on the same structures for 1099 steps of smaller fragments without spin. Its barriers differed from our DFT code's by a mean 0.004 eV (0.6% of their mean size), and by at most 0.03."], "outcome": "The top is a saddle that was converged on DFT's forces, with a negative curvature along its mode. DFT relaxations from its two sides gave the structures before and after it. Those could stop at 0.05 eV/Å, so either may be a shelf and no true minimum.", "top_above_the_reactants_eV": {"r²SCAN+rVV10": 1.32, "optB88-vdW": 1.17, "RPBE": 1.12}, "top_above_the_free_molecule_eV": {"r²SCAN+rVV10": -1.13, "optB88-vdW": -1.3, "RPBE": 0.48, "signs": "differ, but only by RPBE's"}, "reaction_energy_eV": {"rev-vdW-DF2": -0.54, "r²SCAN+rVV10": -0.47, "optB88-vdW": -0.53, "RPBE": -0.34, "range": "0.20 eV, 43% of their mean size (0.07 eV without RPBE)", "signs": "agree"}, "rates": {"about": "By transition-state theory, at kT/h over the highest in free energy of the top and the two sides, with no tunnelling, diffusion or count of equivalent paths. Where two fragments meet, a constant is per site, and is to be multiplied by both coverages. The adsorbate's atoms vibrate harmonically on a rigid slab, with imaginary modes and those under 50 cm⁻¹ raised to that, which understates the entropy of what is loosely bound.", "°C": [200, 300, 400], "forward": {"rev-vdW-DF2_zero_point_change_to_the_top_eV": -0.01, "rev-vdW-DF2_prefactor_over_the_top_at_300_°C_per_s": "7.5e+12", "log10_rate_constant_per_s": {"rev-vdW-DF2": [-0.3, 2.0, 3.6], "r²SCAN+rVV10": [-1.2, 1.3, 3.0], "optB88-vdW": [0.5, 2.7, 4.2], "RPBE": [1.0, 3.1, 4.6], "range": [2.2, 1.8, 1.6], "range_without_RPBE": [1.7, 1.4, 1.2]}}, "backward": {"rev-vdW-DF2_zero_point_change_to_the_top_eV": 0.0, "rev-vdW-DF2_prefactor_over_the_top_at_300_°C_per_s": "5.3e+12", "log10_rate_constant_per_s": {"rev-vdW-DF2": [-6.4, -3.0, -0.7], "r²SCAN+rVV10": [-6.4, -3.1, -0.7], "optB88-vdW": [-5.4, -2.3, 0.0], "RPBE": [-2.8, -0.1, 1.8], "range": [3.6, 3.0, 2.5], "range_without_RPBE": [1.0, 0.8, 0.7]}}, "from_the_gas": {"about": "Of an ideal gas that is trapped at every collision, and then either leaves or takes this step, on 15 sites a nm².", "collisions_per_site_and_s_at_10_Pa": [3800.0, 3500.0, 3200.0], "log10_chance_per_collision": {"rev-vdW-DF2": [0.0, 0.0, 0.0], "r²SCAN+rVV10": [0.0, 0.0, 0.0], "optB88-vdW": [0.0, 0.0, 0.0], "RPBE": [-10.6, -9.5, -8.7], "range": [10.6, 9.5, 8.7], "range_without_RPBE": [0.0, 0.0, 0.0]}}}, "in_rev-vdW-DF2": {"apart": {"SiClI3*": "Si to 1 Si; I to 2 Mo (×2)", "SiClI2*": "Si to 1 Si; I to 2 Mo (×2)", "I*": "I to 2 Mo"}, "along_the_path": {"before": {"eV_against_the_top_on_the_structures_mesh": -1.26, "parting_Si2–I4_Å": 2.8, "bonded": "Si to 1 Si; I to 2 Mo (×2)"}, "top": {"eV_against_the_top_on_the_structures_mesh": 0.0, "parting_Si2–I4_Å": 4.9, "bonded": "Si to 1 Si; I to 2 Mo; I to 1 Si"}, "after": {"eV_against_the_top_on_the_structures_mesh": -1.21, "parting_Si2–I4_Å": 6.73, "bonded": "Si to 1 Si; I to 2 Mo (×2)"}}, "at_the_top": {"bonds_to_the_slab_Å": {"Si2–Si(s)": [2.45], "I3–Mo(s)": [2.83, 2.83], "I4–Si(s)": [2.68]}, "own_bonds_Å": {"Cl1–Si2": 2.09, "Si2–I3": 2.72, "Si2–I5": 2.52}, "bader_charge_e": -0.69, "bader_charges_e": {"Cl1": -0.73, "Si2": 1.08, "I3": -0.27, "I4": -0.41, "I5": -0.36}, "work_function_eV": {"clean": 4.92, "with_it": 4.8}, "d_band_centre_of_the_bonded_atoms_when_clean_eV": -0.32, "largest_move_of_a_slab_atom_Å": 0.13, "wavenumbers_cm-1": "37i 23 36 38 49 61 79 86 92 99 113 143 209 333 472", "structure_Å": "Cl1 0.00 0.00 2.77; Si2 1.51 0.85 1.59; I3 3.46 -1.05 1.59; I4 -2.13 4.12 1.84; I5 2.46 2.66 3.07; Si(s) 1.44 0.85 -0.86; Mo(s) 4.21 0.11 -0.89; Mo(s) 2.37 -1.87 -0.89; Si(s) -2.13 4.15 -0.84"}}, "run_times": ["a search for a fragment's poses with the learned potential PET-MAD (59 atoms): 841 s on 16 vCPUs (Intel Xeon).", "a search for a step's saddles with the learned potential PET-MAD (59 atoms): 1,566 s on 16 vCPUs (Intel Xeon).", "rev-vdW-DF2 search for a saddle and its ends in our DFT code, with the learned potential PET-MAD choosing the steps, 2 runs (59 atoms): 1,119 to 1,707 s each on 16 vCPUs (AMD EPYC).", "rev-vdW-DF2 relaxation of a slab in our DFT code (54 atoms): 20 s on 16 vCPUs (AMD EPYC).", "rev-vdW-DF2 single point on a slab in our DFT code, with a search for lower electronic states, 3 runs (54 to 59 atoms): 17 to 343 s each on 16 vCPUs (AMD EPYC, Intel Xeon).", "r²SCAN+rVV10 single point on a slab in our DFT code, with a search for lower electronic states, 2 runs (54 to 59 atoms): 51 to 85 s each on 16 vCPUs (AMD EPYC).", "optB88-vdW single point on a slab in our DFT code, with a search for lower electronic states, 2 runs (54 to 59 atoms): 34 to 41 s each on 16 vCPUs (AMD EPYC, Intel Xeon).", "RPBE single point on a slab in our DFT code, with a search for lower electronic states, 2 runs (54 to 59 atoms): 41 to 75 s each on 16 vCPUs (Intel Xeon).", "searches for saddles and their ends with a learned potential, and not DFT (59 atoms): 16 s on one shared H100.", "rev-vdW-DF2 force constants of an adsorbate by finite differences in our DFT code (59 atoms): 350 s on 16 vCPUs (AMD EPYC)."]}